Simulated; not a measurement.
{"formula": "CaCoB14", "space_group": "Imma", "property": "altermagnetism and spin splitting", "method": {"name": "r²SCAN", "program": "dft", "known_error": "Its classing of a given order agreed with a second analysis for all 137 antiferromagnets in our tests, so it is as sure as the calculated order and structure."}, "notes": ["The remaining notes are on the crystal's structure and ground state.", "r²SCAN puts the magnetic metals Cr, Fe and Co too low in energy beside many of their compounds, so one that has been made can seem unstable, most of all where that element is among its competing phases.", "r²SCAN can choose the wrong magnetic order, or give one to a crystal that really has none."], "caution": "The crystal's structure or ground state is in some doubt; see the notes after the results.", "values": {"is_altermagnet": false, "largest_spin_moment_within_a_sphere_μB": 1.92, "best_other_order_less_best_altermagnet_meV_per_magnetic_atom": -38}, "structure": {"cell": {"a": 5.864, "b": 10.468, "c": 8.271}, "sites": [["Ca", "4e", 0, 0.25, 0.6406], ["Co", "4c", 0.25, 0.25, 0.25], ["B", "8h", 0, 0.0888, 0.1675], ["B", "8h", 0, 0.142, 0.3711], ["B", "8h", 0, 0.1659, 0.9665], ["B", "16j", 0.1599, 0.0581, 0.8387], ["B", "16j", 0.249, 0.08, 0.0456]], "relaxed_in": "r²SCAN", "starting_structure": "a calculated one from the Alexandria database"}, "ground_state": {"method": "r²SCAN", "program": "dft", "energy_above_hull_meV_per_atom": 76, "magnetic_order": "antiferromagnetic"}, "notes_on_the_results": {"notes": ["In the calculated order, spins are opposed in all of the Co–Co pairs at 2.93 Å. The real crystal's pattern can be another.", "It isn't an altermagnet, since a translation takes one spin's atoms to the other's, which makes the two spins' bands the same at every k-point. Of the orders that were searched, the best altermagnet lies 38 meV per Co higher. That compares the best order of each sort on the structure and k-points of the search's rougher runs, and so leaves out what each gains by relaxing. The two oppose about the same shares of the near pairs of spins, so a list of orders by those shares may show them as one.", "The remaining notes are on the crystal's structure and ground state.", "Calculated moments can open a gap as narrow as this crystal's in one that is really a metal, as r²SCAN's do in TaSe₂, though a real gap may also be wider."]}}